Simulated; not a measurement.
{"formula": "BaSrAg2As2", "space_group": "P-3m1", "property": "phonon spectrum", "method": {"name": "harmonic phonons by finite displacements in r²SCAN+rVV10", "program": "The DFT code for the forces and phonopy 4.13 for the interpolation, with our own scripts for the force constants and sums", "known_error": "In our tests of r²SCAN on insulators without moments, the highest optical frequency at Γ, without any longitudinal shift, was typically 1.3% from the measured one (91 crystals) and the entropy at 298 K 1.2% (62), with nine in ten within about 6 and 4%, but one soft polar mode was 30% too low."}, "notes": ["The force constants are from frozen waves at 4 distinct wavevectors, on a superlattice that is at least 9 Å across.", "The band gap in r²SCAN+rVV10 is too small for Born charges, so the LO–TO splitting is left out near Γ, and the top of each band of modes may be too low. So may the highest frequency, and any gap between the bands may be too wide or not be real.", "On a superlattice under 10 Å across the displacements may be off by 5% or more, since it has few of the long waves on which they rest.", "The sums over the modes are given whether or not the crystal survives to each temperature, and leave out anharmonicity and thermal expansion.", "An instability between the calculated wavevectors could be missed, as could a weak one to a uniform strain.", "The Debye temperature is that of a Debye spectrum with the same mean frequency, and can lie far from the usual one, which rests on the sound waves.", "The dispersion's lines are in the reciprocal axes of the conventional cell, and run from Γ up to the wave that doubles the primitive cell. A point with * is interpolated, which is least sure for the lowest branches, and can make a real mode imaginary. On a superlattice under 10 Å across, a low mode with * can be off by half or more, as one was in our test of HfVGe. Without the LO–TO splitting, its longitudinal modes may be too low at ζ = 0, and any interpolated point is less sure."], "caution": "Some of these results are doubtful; see the notes after them.", "values": {"has_imaginary_modes": false, "highest_frequency_cm-1": 198, "optical_frequencies_at_gamma_cm-1": [65, 69, 69, 76, 77, 77, 109, 109, 110, 111, 148, 168, 168, 173, 173], "frequencies_at_zone_boundary_cm-1": {"A": [41, 41, 42, 42, 55, 61, 88, 88, 90, 92, 108, 108, 143, 163, 171, 171, 171, 171], "M": [48, 64, 71, 76, 77, 79, 84, 89, 93, 100, 110, 113, 122, 137, 185, 186, 187, 189], "L": [65, 67, 67, 69, 72, 77, 85, 88, 94, 100, 104, 120, 120, 135, 184, 185, 187, 189]}, "dispersion_cm-1": {"(ζ, 0, 0)": {"ζ = 0": [0, 0, 0, 65, 69, 69, 76, 77, 77, 109, 109, 109, 111, 148, 168, 168, 173, 173], "ζ = 1/8*": [24, 25, 46, 66, 68, 69, 74, 78, 88, 107, 107, 109, 110, 145, 171, 171, 175, 176], "ζ = 1/4*": [45, 46, 58, 69, 72, 79, 82, 88, 94, 103, 104, 104, 115, 137, 177, 178, 180, 182], "ζ = 3/8*": [51, 60, 66, 70, 77, 79, 86, 92, 97, 101, 107, 108, 123, 133, 182, 184, 184, 187], "ζ = 1/2": [48, 64, 71, 76, 77, 79, 84, 89, 93, 100, 110, 113, 122, 137, 185, 186, 187, 189]}, "(ζ, ζ, 0)": {"ζ = 0": [0, 0, 0, 65, 69, 69, 76, 77, 77, 109, 109, 109, 111, 148, 168, 168, 173, 173], "ζ = 1/6*": [51, 54, 57, 69, 71, 81, 86, 93, 96, 100, 103, 110, 115, 134, 175, 179, 183, 185], "ζ = 1/4*": [55, 63, 68, 73, 76, 84, 87, 91, 97, 100, 111, 113, 127, 128, 177, 179, 193, 194], "ζ = 1/3*": [58, 58, 72, 80, 82, 82, 83, 93, 93, 108, 108, 110, 131, 131, 177, 177, 196, 198], "ζ = 1/2": [48, 64, 71, 76, 77, 79, 84, 89, 93, 100, 110, 113, 122, 137, 185, 186, 187, 189]}, "(0, 0, ζ)": {"ζ = 0": [0, 0, 0, 65, 69, 69, 76, 77, 77, 109, 109, 109, 111, 148, 168, 168, 173, 173], "ζ = 1/8*": [11, 11, 18, 65, 65, 70, 75, 80, 80, 105, 109, 109, 116, 152, 168, 168, 173, 173], "ζ = 1/4*": [22, 22, 34, 58, 58, 72, 78, 84, 84, 100, 108, 108, 126, 158, 169, 169, 173, 173], "ζ = 3/8*": [32, 32, 47, 50, 50, 66, 86, 87, 87, 95, 108, 108, 137, 162, 170, 170, 172, 172], "ζ = 1/2": [41, 41, 42, 42, 55, 61, 88, 88, 90, 92, 108, 108, 143, 163, 171, 171, 171, 171]}}, "density_of_states": {"bin_width_cm-1": 10, "percent_of_modes": [0, 0, 0, 1, 2, 7, 8, 12, 11, 10, 11, 6, 4, 4, 1, 0, 0, 10, 9, 4]}, "mean_frequency_cm-1": 109, "mean_frequency_by_element_cm-1": {"Ba": 86, "Sr": 108, "Ag": 96, "As": 135}, "debye_temperature_of_the_mean_frequency_K": 210, "widest_gap_cm-1": 0, "zero_point_energy_meV_per_atom": 20.3, "vibrational_free_energy_meV_per_atom": {"50 K": 19, "100 K": 12, "200 K": -15, "298 K": -55, "600 K": -220, "1000 K": -500}, "vibrational_entropy_J_per_K_mol_atoms": {"50 K": 7.0, "100 K": 18.5, "200 K": 33.8, "298 K": 43.4, "600 K": 60.6, "1000 K": 73.2}, "isochoric_heat_capacity_J_per_K_mol_atoms": {"50 K": 12.5, "100 K": 20.1, "200 K": 23.5, "298 K": 24.3, "600 K": 24.8, "1000 K": 24.9}, "isochoric_specific_heat_at_298_K_J_per_g_K": 0.247, "mean_on_site_force_constant_N_per_m": {"Ba": 65, "Sr": 64, "Ag": 69, "As": 92}, "rms_displacement_along_one_axis_at_298_K_Å": {"Ba": 0.098, "Sr": 0.1, "Ag": 0.109, "As": 0.101}, "rms_displacement_along_one_axis_at_0_K_Å": {"Ba": 0.039, "Sr": 0.044, "Ag": 0.044, "As": 0.045}, "rms_displacement_by_axis_at_298_K_Å": {"Ba": {"c": 0.095, "perpendicular to c": 0.1}, "Sr": {"c": 0.094, "perpendicular to c": 0.103}, "Ag": {"c": 0.124, "perpendicular to c": 0.1}, "As": {"c": 0.126, "perpendicular to c": 0.085}}}, "structure": {"cell": {"a": 4.565, "c": 8.581}, "sites": [["Ba", "1a", 0, 0, 0], ["Sr", "1b", 0, 0, 0.5], ["Ag", "2d", "1/3", "2/3", 0.2671], ["As", "2d", "1/3", "2/3", 0.7402]], "relaxed_in": "r²SCAN+rVV10", "starting_structure": "a calculated one from the Open Quantum Materials Database"}, "ground_state": {"method": "r²SCAN+rVV10", "program": "dft", "energy_above_hull_meV_per_atom": 0, "magnetic_order": "none"}, "notes_on_the_results": {"notes": ["With so small a gap the electrons are smeared by 0.15 eV, as a metal's are, which can put some of them across it.", "The zone's boundary is listed only where a wave doubles the cell. The softest mode there has 45% of its kinetic energy on Ba, 34% on Ag and 21% on As, and moves the atoms mostly perpendicular to c. Ba moves furthest.", "The spectrum has no gap wider than 6 cm⁻¹.", "The remaining notes are on the crystal's structure and ground state.", "In r²SCAN+rVV10, a gap as narrow as this crystal's is often half the real one, or less."]}, "run_times": {"this_property": ["r²SCAN+rVV10 single point, 26 runs: from 22 s (6 atoms, 648 k-points) to 63 s (12 atoms, 324 k-points) on 16 vCPUs, summing to 17 min.", "phonopy, phonon spectrum and thermal properties from given force constants (6 atoms): 2 s on 4 vCPUs (AMD EPYC).", "phonopy, phonon density of states from given force constants (6 atoms): 2 s on 4 vCPUs (AMD EPYC).", "phonopy, phonon dispersion from given force constants (6 atoms): 1 s on 4 vCPUs (AMD EPYC).", "Together these used 4.5 vCPU-hours."]}}